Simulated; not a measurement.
{"formula": "LaHCl2", "space_group": "R3m", "property": "spin–orbit splittings at the band edges", "method": {"name": "r²SCAN with spin–orbit coupling", "program": "dft", "known_error": "In our tests on 11 semiconductors with no atom heavier than tellurium, r²SCAN's split-off energies were typically 5% under the measured ones (in Carrier and Wei, arXiv:cond-mat/0403409), while its gaps are usually too narrow, and its spin splittings have had only one test against measurement (Sakano et al., arXiv:1205.3005)."}, "notes": ["The bands, and so the gap, were made self-consistent with spin–orbit coupling, with no atom moved.", "Coordinates of k are in the reciprocal axes of the conventional cell.", "The remaining notes are on the crystal's structure and ground state.", "The gap of a halide in r²SCAN+rVV10 is typically 25 to 35% too narrow, by our tests."], "values": {"r²SCAN_gap_without_the_coupling_eV": 4.67, "r²SCAN_gap_with_the_coupling_eV": 4.66, "valence_top_at": "near k = (0, 0.21, 0.35)", "conduction_bottom_at": "near k = (0.33, 0.35, 0.01)", "valence_spin_splitting_meV": 3, "conduction_spin_splitting_meV": 17}, "structure": {"cell": {"a": 4.036, "c": 19.238}, "sites": [["La", "3a", 0, 0, 0], ["H", "3a", 0, 0, 0.3334], ["Cl", "3a", 0, 0, 0.5745], ["Cl", "3a", 0, 0, 0.759]], "relaxed_in": "r²SCAN+rVV10", "starting_structure": "a calculated one from the Alexandria database"}, "ground_state": {"method": "r²SCAN+rVV10", "program": "dft", "energy_above_hull_meV_per_atom": 0, "magnetic_order": "none"}, "notes_on_the_results": {"notes": ["Without the coupling, neither edge is a threefold level that lies clear of the other bands, so no split-off energy is given.", "Spins at the valence edge: the band's two branches lie 3.1 meV apart. The edge is a valley away from the k-points at which time reversal makes them meet, so it has no linear coefficient.", "Spins at the conduction edge: the band's two branches lie 17 meV apart, with their spins roughly along [1 0 −3]. The edge is a valley away from the k-points at which time reversal makes them meet, so it has no linear coefficient."]}, "run_times": {"this_property": ["r²SCAN single point, 2 runs (4 atoms): 5 s (108 k-points) and 7 s (500 k-points) on 4 vCPUs (Intel Xeon).", "r²SCAN single point with band energies, 3 runs (4 atoms, 108 k-points): from 6 s (bands at 37 k-points) to 9 s (bands at 92 k-points) on 4 vCPUs (Intel Xeon), summing to 22 s.", "r²SCAN+SOC single point with band energies (4 atoms, 108 k-points, with a search for the band edges over many further k-points): 7 s on 16 vCPUs (Intel Xeon).", "Together these used 4.1 vCPU-minutes."]}}